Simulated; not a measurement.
{"formula": "ZnMn4F10", "space_group": "R-3m", "property": "effective masses", "method": {"name": "r²SCAN+U without spin–orbit coupling or phonons, as the bare bands' conductivity masses, averaged over each edge's carriers at 300 K", "program": "The DFT code and BoltzTraP2 26.3.1"}, "notes": ["A carrier's mass is the harmonic mean over directions.", "The distance to the next band is the least at one k-point, among the states within 0.1 eV of the edge.", "The masses are averaged over magnetic domains.", "The moments are held in their order, which a real crystal may have lost at 300 K. Another order, even of nearly the same energy, can halve or double a heavy mass.", "Values are capped at 50 mₑ. A heavier mass is only rough, and the interpolation's noise can make it far too light.", "These masses can depend strongly on the U, and with the same U two codes differed by a quarter in one of our tests. Real carriers in such a crystal may hop as small polarons, which are left out.", "The remaining notes are on the crystal's structure and ground state.", "In our tests on five chlorides and bromides, the gap in r²SCAN with a U was up to 1.5 eV too narrow. We have tested no fluoride, whose gap may be several eV too narrow.", "r²SCAN+U can choose the wrong magnetic order, or give one to a crystal that really has none."], "caution": "Some of these results are doubtful; see the notes after them.", "values": {"electron_mass_mₑ": 0.57, "electron_masses_by_direction_mₑ": {"in the ab plane": 0.5, "along c": 0.8}, "electron_density_of_states_mass_mₑ": 0.56, "effective_density_of_conduction_states_at_300_K_per_cm3": 1.1e+19, "distance_to_the_next_conduction_band_of_its_spin_eV": 0.76, "hole_mass_mₑ": 9.6, "hole_masses_by_direction_mₑ": {"in the ab plane": 6.4, "along c": "over 50"}, "hole_density_of_states_mass_mₑ": 14, "effective_density_of_valence_states_at_300_K_per_cm3": 1.3e+21, "distance_to_the_next_valence_band_of_its_spin_eV": 0.0}, "structure": {"cell": {"a": 3.644, "c": 44.204}, "sites": [["Zn", "3a", 0, 0, 0], ["Mn", "6c", 0, 0, 0.2006], ["Mn", "6c", 0, 0, 0.398], ["F", "6c", 0, 0, 0.0475], ["F", "6c", 0, 0, 0.1497], ["F", "6c", 0, 0, 0.2516], ["F", "6c", 0, 0, 0.3484], ["F", "6c", 0, 0, 0.449]], "relaxed_in": "r²SCAN+U (U = 1.7 eV on Mn)", "starting_structure": "a calculated one from the Alexandria database"}, "ground_state": {"method": "r²SCAN+U", "program": "dft", "energy_above_hull_meV_per_atom": 50, "magnetic_order": "antiferromagnetic"}, "notes_on_the_results": {"notes": ["Holes: 6.42 mₑ in the ab plane and 730 along c, with a harmonic mean of 9.59. Their density-of-states mass, with all bands and valleys, is 13.5 mₑ. At the edge's own wavevector, the next band of its spin lies 0.03 eV lower. Among the states within 0.1 eV of the edge, that vertical distance falls to zero.", "The magnetic cell is twice as large as the crystal's primitive cell. That folds the bands, so the next band can be the same one, brought from another wavevector.", "The remaining notes are on the crystal's structure and ground state.", "In rougher runs, whose k-points may differ, another magnetic order lies only 2.5 meV per Mn above the one that is given, and has a gap in r²SCAN+U that is about 0.4 eV narrower."], "on_the_method": {"known_error": "We have no test on magnets or on bands as narrow as its holes', whose masses depend strongly on the functional and the U, and whose real carriers often hop as small polarons."}}, "run_times": {"this_property": ["r²SCAN+U single point with band energies, 7 runs (30 atoms, 100 k-points, spin-polarised): from 33 s (bands at 59 k-points) to 81 s (bands at 160 k-points) on 16 vCPUs (AMD EPYC), summing to 7.8 min.", "BoltzTraP2, band interpolation and Boltzmann transport (30 atoms, 22 bands, 288 irreducible k-points): 12 s on 4 vCPUs (Intel Xeon).", "Together these used 2.1 vCPU-hours."]}}